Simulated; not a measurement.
{"formula": "MnFeCrO4", "space_group": "P4_122", "property": "band gap", "method": {"name": "HSE06, without phonons or spin–orbit coupling", "program": "dft", "known_error": "In our tests on 44 magnetic insulators of 3d metals, HSE06 missed the measured gap, mostly an edge of absorption, by 0.7 eV on average, and was usually too wide."}, "notes": ["Excitations within a partly filled d shell can absorb light far below this gap.", "The remaining notes are on the crystal's structure and ground state.", "r²SCAN+U can choose the wrong magnetic order, or give one to a crystal that really has none."], "structure": {"cell": {"a": 6.004, "c": 8.502}, "sites": [["Mn", "4c", 0.2521, 0.2521, 0.375], ["Fe", "4a", 0, 0.251, 0], ["Cr", "4b", 0.5, 0.2491, 0], ["O", "8d", 0.0249, 0.2532, 0.7606], ["O", "8d", 0.2538, 0.4741, 0.9847]], "relaxed_in": "r²SCAN+U (U = 1.7 eV on Mn, 2.5 eV on Fe and 1 eV on Cr)", "starting_structure": "a calculated one from the Open Quantum Materials Database"}, "values": {"band_gap_eV": 2.68, "gap_type": "direct", "valence_top_at": "Γ", "conduction_bottom_at": "Γ", "least_direct_gap_eV": 2.68, "sizes_of_the_largest_moments_within_atomic_spheres_μB": {"Fe": 4.02, "Mn": 4.02, "Cr": 2.52, "O": 0.16}}, "ground_state": {"method": "r²SCAN+U", "program": "dft", "energy_above_hull_meV_per_atom": 0, "band_gap_eV": 1.8, "magnetic_order": "ferrimagnetic"}, "notes_on_the_results": {"notes": ["Both edges belong to the majority spin."]}, "run_times": {"this_property": ["HSE06 single point with band energies (28 atoms, 32 k-points, bands at 2 k-points, spin-polarised): 1.7 min on 16 vCPUs (AMD EPYC)."]}}